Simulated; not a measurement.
{"formula": "YAl3C3", "space_group": "P6_3/mmc", "property": "quasiparticle band gap", "method": {"name": "G₀W₀ from HSE06, without phonons or spin–orbit coupling, but for the values that name the coupling", "program": "dft", "known_error": "In our tests on six crystals whose gaps in r²SCAN are too narrow to start from, G₀W₀ from HSE06 without spin–orbit coupling was 0.1 to 0.5 eV wider than the measured gap."}, "notes": ["For the gap with spin–orbit coupling, each band edge is moved as the coupling moves it in r²SCAN.", "The DFT code gives the quasiparticle levels, and our own scripts extrapolate them in plane waves and k-points and interpolate them onto a denser mesh of k-points."], "caution": "Some of these results are doubtful; see the notes after them.", "values": {"band_gap_eV": 0.91, "gap_type": "indirect", "valence_top_at": "Γ", "conduction_bottom_at": "M", "least_direct_gap_eV": 1.98, "least_direct_gap_at": "M", "numerical_error_eV": 0.06, "quasiparticle_weight_at_valence_top": 0.78, "quasiparticle_weight_at_conduction_bottom": 0.81, "gap_between_the_same_states_in_HSE06_eV": 0.6, "gap_between_the_same_states_with_bare_exchange_eV": 5.8, "band_gap_with_spin_orbit_eV": 0.91, "least_direct_gap_with_spin_orbit_eV": 1.97}, "structure": {"cell": {"a": 3.421, "c": 17.275}, "sites": [["Y", "2a", 0, 0, 0], ["Al", "2c", "1/3", "2/3", 0.25], ["Al", "4f", "1/3", "2/3", 0.6342], ["C", "2d", "1/3", "2/3", 0.75], ["C", "4f", "1/3", "2/3", 0.0935]], "relaxed_in": "r²SCAN", "starting_structure": "a calculated one from the Materials Project"}, "ground_state": {"method": "r²SCAN", "program": "dft", "energy_above_hull_meV_per_atom": 0, "band_gap_eV": 0.22, "magnetic_order": "none"}, "notes_on_the_results": {"notes": ["Those differ slightly, which adds to the error of any difference between the runs, and can by itself fail a check.", "On 96 k-points, with the screening and the empty bands cut off at 100 eV, G₀W₀'s gap is an unconverged 0.65 eV. Extrapolating the mesh, from 25 and 96 points, changes that by +0.02 eV. Extrapolating the basis, by runs with harder PAW files and cutoffs of up to 260 eV on a coarser mesh, and by a remainder that is fitted to higher cutoffs in small cells, changes it by +0.24 eV. The numerical error is about ±0.06 eV, mostly from the basis.", "Spin–orbit coupling changes r²SCAN's gap by under 0.02 eV."]}, "run_times": {"this_property": ["G₀W₀@HSE06 quasiparticle energies with their ground state, 2 runs (14 atoms, 430 bands, 100 eV screening cutoff): 24 s (16 k-points) and 29 s (25 k-points) on 4 vCPUs (Intel Xeon).", "G₀W₀@HSE06 quasiparticle energies with their ground state (14 atoms, 96 k-points, 430 bands, 100 eV screening cutoff): 43 s on 16 vCPUs (Intel Xeon).", "G₀W₀@HSE06 quasiparticle energies with their ground state, 3 runs (14 atoms, 16 k-points): from 1.8 min (484 bands, 105 eV screening cutoff) to 30 min (1,723 bands, 260 eV screening cutoff) on 16 vCPUs, summing to 40 min.", "r²SCAN single point with band energies (14 atoms, 162 k-points, bands at 14 k-points): 11 s on 4 vCPUs (Intel Xeon).", "r²SCAN+SOC single point with band energies (14 atoms, 128 k-points, with a search for the band edges over many further k-points): 6 s on 16 vCPUs (Intel Xeon).", "Together these used 11 vCPU-hours."]}}